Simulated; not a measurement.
{"formula": "Ta2O5", "space_group": "Pbam", "property": "Seebeck coefficient against doping and temperature", "of": {"carriers": "electrons"}, "method": {"name": "Boltzmann equation at a constant relaxation time, on r²SCAN's bands with spin–orbit coupling", "program": "The DFT code and BoltzTraP2 26.3.1", "known_error": "In our only tests with gaps over 1 eV in r²SCAN, on three oxides and TiCoSb, whose gaps reach 2.2 eV, it fell short of all 14 measured coefficients, typically by a third. Our checks add no k-points between the lines that a note describes, so a value can occasionally be off by several times what they show, above all where many bands cross near an edge, as in a supercell."}, "notes": ["Each mass is that of one parabolic band with as many electrons and the same conductivity or Seebeck coefficient.", "The values without an axis are for grains of all orientations side by side.", "While one sign of carrier conducts, the coefficient depends on how the relaxation time changes with energy, and not on its length. The second set of values has scattering in proportion to the density of states, which in doped crystals missed measurements by more, nearly always falling short, and sometimes had the wrong sign.", "Doping only moves the Fermi level in the static crystal's bands, which is crude at 10²¹ per cm³. Phonon drag and polarons are left out, and whether the crystal can be so doped or so heated isn't calculated.", "The remaining notes are on the crystal's structure and ground state.", "In a wide-gap oxide of Ti, V, Nb, Ta, Mo or W, the gap in r²SCAN is typically 0 to 15% below the measured edge of absorption, by our tests."], "caution": "The crystal's structure or ground state is in some doubt; see the notes after the results.", "values": {"net_doping_per_cm3": [1e+18, 1e+19, 1e+20, 1e+21], "seebeck_coefficient_microvolt_per_K": {"300 K": [-511, -315, -139, -52], "600 K": [-618, -421, -233, -95], "900 K": [-685, -487, -294, -129]}, "seebeck_coefficient_with_scattering_by_density_of_states_microvolt_per_K": {"300 K": [-462, -267, -92, -13], "600 K": [-545, -347, -157, -26], "900 K": [-601, -403, -210, -54]}, "seebeck_coefficient_by_axis_microvolt_per_K": {"a": {"300 K": [-511, -315, -139, -49], "600 K": [-616, -419, -231, -91], "900 K": [-682, -484, -290, -125]}, "b": {"300 K": [-511, -315, -139, -49], "600 K": [-615, -418, -230, -83], "900 K": [-674, -476, -282, -109]}, "c": {"300 K": [-514, -317, -142, -90], "600 K": [-659, -463, -282, -179], "900 K": [-774, -576, -385, -221]}}, "conductivity_over_relaxation_time_1e18_per_ohm_m_s": {"300 K": [0.036, 0.36, 3.5, 28], "600 K": [0.033, 0.33, 3.2, 25], "900 K": [0.028, 0.28, 2.8, 22]}, "conductivity_over_relaxation_time_by_axis_1e18_per_ohm_m_s": {"a": {"300 K": [0.044, 0.43, 4.2, 33], "600 K": [0.04, 0.39, 3.8, 29], "900 K": [0.034, 0.34, 3.3, 26]}, "b": {"300 K": [0.059, 0.59, 5.7, 44], "600 K": [0.053, 0.53, 5.1, 39], "900 K": [0.044, 0.44, 4.3, 33]}, "c": {"300 K": [0.0056, 0.056, 0.55, 5.7], "600 K": [0.0057, 0.057, 0.58, 7.1], "900 K": [0.0067, 0.068, 0.69, 8.3]}}, "fermi_level_above_the_conduction_band_bottom_eV": {"300 K": [-0.09, -0.03, 0.06, 0.24], "600 K": [-0.24, -0.12, 0.02, 0.22], "900 K": [-0.42, -0.24, -0.05, 0.19]}, "conductivity_mass_in_electron_masses": {"300 K": [0.78, 0.78, 0.8, 1.0], "600 K": [0.86, 0.86, 0.89, 1.1], "900 K": [1.0, 1.0, 1.0, 1.3]}, "seebeck_mass_in_electron_masses": {"300 K": [1.1, 1.1, 1.2, 1.7], "600 K": [1.3, 1.3, 1.4, 1.7], "900 K": [1.5, 1.5, 1.5, 1.7]}, "highest_power_factor_over_relaxation_time_1e10_W_per_m_K2_s": {"300 K": 8.1, "600 K": 24, "900 K": 38}, "doping_at_that_power_factor_per_cm3": {"300 K": 6e+20, "600 K": 6e+20, "900 K": 7e+20}, "seebeck_coefficient_at_that_power_factor_microvolt_per_K": {"300 K": -67, "600 K": -122, "900 K": -151}, "with_a_coefficient_of_at_least_100_microvolt_per_K": {"highest_power_factor_over_relaxation_time_1e10_W_per_m_K2_s": {"300 K": 7.1}, "doping_at_that_power_factor_per_cm3": {"300 K": 2e+20}, "seebeck_coefficient_at_that_power_factor_microvolt_per_K": {"300 K": -100}}, "gap_of_these_bands_eV": 3.52}, "structure": {"cell": {"a": 5.604, "b": 12.122, "c": 3.564}, "sites": [["Ta", "4g", 0.1473, 0.1424, 0], ["O", "2a", 0, 0, 0], ["O", "4g", 0.1173, 0.7718, 0], ["O", "4h", 0.2363, 0.6179, 0.5]], "relaxed_in": "r²SCAN", "starting_structure": "a calculated one from the Alexandria database"}, "ground_state": {"method": "r²SCAN", "program": "dft", "energy_above_hull_meV_per_atom": 114, "magnetic_order": "none"}, "notes_on_the_results": {"notes": ["The bands have a gap of 3.52 eV, against a gap of 3.56 eV without spin–orbit coupling.", "The sums count the calculated bands' states within 1.2 eV of the band edges, with BoltzTraP2's limit on the Fermi function's argument (fd._FD_XMAX) set to 60. For the second set, our script finds the mean squared velocity at each energy in bins of 0.005 meV, on up to eight randomly shifted k-meshes.", "BoltzTraP2 interpolated the bands from 846 k-points that symmetry leaves distinct, and misses further points near the edges by about 1 meV. The crystal's lattice planes lie up to 12.1 Å apart, so each k-point near a band edge was put on a line of 16 across the zone, at right angles to those planes. As a check, the sums were repeated with lines of half as many, and with a Fourier series that is smoother from one line to the next, each time with other random shifts. That changes the given tables of Seebeck coefficients and conductivities by 1% or less, with a coefficient's size taken as at least 86 μV/K and at most 500.", "The highest power factor is sought among the dopings of 10¹⁷ to 10²¹ per cm³ that give the coefficient the carriers' own sign, and leave the Fermi level within 0.5 eV of the gap. At 300 K its coefficient is under 100 μV/K in size, so the carriers' own conduction of heat would leave a poor thermoelectric.", "The remaining notes are on the crystal's structure and ground state.", "The crystal lies 114 meV per atom above another structure of this formula, one built by analogy with a form of Nb₂O₅, in space group C2/c.", "Another structure of this formula, one from the Materials Project in space group C2/m, lies 101 meV per atom below the crystal."]}, "run_times": {"this_property": ["r²SCAN+SOC single point with band energies, 3 runs (14 atoms, 48 k-points): from 18 s (bands at 42 k-points) to 66 s (bands at 111 k-points) on 16 vCPUs (Intel Xeon), summing to 1.7 min.", "r²SCAN+SOC single point with band energies, 3 runs (14 atoms, 48 k-points, bands at 226 k-points): 41 s to 3.6 min each on 16 vCPUs (Intel Xeon), summing to 5.7 min.", "BoltzTraP2, band interpolation and Boltzmann transport, 3 runs (14 atoms, 12 bands): from 14 s (453 irreducible k-points) to 29 s (846 irreducible k-points) on 4 vCPUs (AMD EPYC), summing to 66 s.", "Together these used 2.1 vCPU-hours."]}}